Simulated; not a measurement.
{"formula": "Y3Ir", "space_group": "Cmcm", "property": "magnetic moments under pressure", "method": {"name": "r²SCAN, from cells of slightly less and more volume with the shape and atoms relaxed, at 0 K", "program": "dft", "known_error": "In our tests of r²SCAN on three strongly magnetic metals, the net moment's fall with pressure was within 12% of the measured one in two of them, but three times too small in YFe₂, and in 29 crystals whose d ln m/d ln V was 1 or more, another meta-GGA found no magnetic order in half, and typically differed by a factor of two in the rest."}, "notes": ["The values leave out spin–orbit coupling."], "caution": "Some of these results are doubtful; see the notes after them.", "values": {"log_moment_slope_with_log_volume": 0.91, "hydrostatic_bulk_modulus_GPa": 51.9}, "structure": {"cell": {"a": 3.86, "b": 12.34, "c": 9.174}, "sites": [["Y", "4c", 0, 0.0764, 0.25], ["Y", "8f", 0, 0.3564, 0.0678], ["Ir", "4c", 0, 0.7446, 0.25]], "relaxed_in": "r²SCAN", "starting_structure": "a calculated one from the Alexandria database"}, "ground_state": {"method": "r²SCAN", "program": "dft", "energy_above_hull_meV_per_atom": 38, "magnetic_order": "ferromagnetic", "kind_of_order_is_decided_in_this_method": false}, "notes_on_the_results": {"notes": ["With 2% less and more volume (steps of 0.02 in ln V), and the shape and atoms relaxed, in the same magnetic order, the pressure changes by +1.09 and −0.99 GPa, which is a bulk modulus of 51.9 GPa. Each 1% of volume changes a by 0.09%, b by 0.45% and c by 0.46%.", "The integral of the spin density's size, which is 0.21 μB per atom, changes by −1.61% when squeezed and by +2.02% when stretched, so d ln m/d ln V is 0.91. The net moment changes by +0.024 and −0.013 μB per formula unit.", "Its elastic constants didn't settle whether the structure is mechanically stable, and these results are for it with its symmetry kept.", "The remaining notes are on the crystal's structure and ground state.", "Another structure of this formula, one from the Materials Project in space group Pnma, lies 36 meV per atom below the crystal.", "The magnetic order is undecided, since the lowest states are too close to rank with confidence. DFT often gives a metal weak moments that the real one lacks, so this one's may not be real."]}, "run_times": {"this_property": ["r²SCAN relaxation in a fixed cell, 6 runs (8 atoms, 432 k-points, spin-polarised): from 53 s (2 steps) to 2.0 min (4 steps) on 16 vCPUs (Intel Xeon), summing to 8.7 min."]}}